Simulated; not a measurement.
{"property": "core-level binding energies and their shifts (XPS)", "surface": "bare Ir(111)", "species": "MeSH (methanethiol), adsorbed whole. Its S is bonded to 1 Ir of the surface.", "structure_from": "r²SCAN+rVV10 in our DFT code relaxed it, after a search with a learned potential. It's the lowest structure found in which the adsorbate stays whole, and its reactions, which may lead lower, weren't searched for. In that functional it lies at -1.61 eV from the clean slab and the free adsorbate.", "series": ["Core levels after adsorption of H2S and the thiols, RSH, on bare Ir(111), changing the group R", "Core levels after adsorption of MeSH on the close-packed faces of bare metals, changing the metal"], "slab": "The slab was cut from the bulk crystal, with 4 atomic layers. The lowest 2 are held at the bulk's places. Here its cell has 64 Ir, C, S and 4 H in all, on 1.02 nm², which makes 0.98 of the added species per nm².", "definition": "A binding energy is the energy that takes one electron out of that atom's core shell, with the other electrons relaxed and the nuclei held, as in the main line of an X-ray photoelectron spectrum (XPS). It counts from the Fermi level. For a shift from a gas, the clean face's work function is added. A shift is this line less the other, so that a positive one is a higher binding energy. Its initial-state part is the change in the depth of the shell's Kohn–Sham level without a hole, and its final-state part is the rest, which is negative where the hole is better screened. Satellites, multiplets and vibrations are left out.", "method": "Plane-wave PAW DFT in VASP 6.6.1, in r²SCAN, RPBE and PBEsol, all on that one structure, with a cutoff of 450 eV, real-space projectors, Gaussian smearing of 0.15 eV, a shifted 3×3 mesh, and the Coulomb kernel cut off across the vacuum. The PAW files are Ir, C, S_GW and H. Each energy is the difference of two self-consistent total energies, with and without the hole (ΔSCF). The hole is spherical and has no spin, and the rest of the core is frozen. The runs have no spin. The electron goes to the Fermi level. Our own classical correction, for a charge and its mirror image with the calculated dipole, takes out the repulsion of the hole's periodic images. Charges are Bader's, from critic2, and count the hole's own. They're only a rough guide to a shift, since a hole makes its atom's basin swell, and the border between two atoms of one element moves easily. So a species' gain of Bader electrons overstates what the hole draws from the slab, most of all where its atom is bonded to the surface. A bond here is a distance within about 0.4 Å of the sum of two covalent radii.", "scale": "The calculation gives only differences, so each functional is made to match one measured line of each element, which no shift depends on: S 2p3/2 at 170.2 eV in H2S gas (as given by Jolly, 1980); C 1s at 290.84 eV in CH4 gas (as given by Wang and Chong, 2025); Ir 4f7/2 at 60.8 eV from the Fermi level in iridium (as given by the X-Ray Data Booklet).", "known_errors": "Our lab check was on faces of metals, clean and with atoms or small molecules. r²SCAN missed 19 measured shifts of the substrate's own top atoms by 0.07 eV on average, or 20% of their mean size (RPBE by 0.06 eV and PBEsol by 0.06 eV), and by 0.1 at most, and had the right sign in 15 of the 15 of 0.2 eV or more. It missed 34 binding energies by 0.20 eV on average, or 0.05% (RPBE by 0.26 eV and PBEsol by 0.27 eV), and by 0.7 at most. In a change of those from one species or surface to another it missed by 0.29 eV, or 23% of the changes' mean size. That met our own marks. It had no case like this one, with such a species on this sort of substrate, so these values' errors may be larger. On the molecules by which we chose the PAW files, r²SCAN's shifts differed on average from those of all-electron PySCF, whose whole core relaxes, by 0.29 eV for S (6%; 6 molecules; 0.05 eV in the final-state part alone) and 0.05 eV for C (1%; 10 molecules; 0.03 eV in the final-state part alone). No all-electron calculation has tested the frozen core of Ir. In tests on Al, Cu or Ru, a line moved by 0.02 eV on average and 0.07 at most with the holes twice as far apart, at the same coverage (6 holes, in PBEsol); by 0.01 eV on average and 0.02 at most with a finer k-mesh (6 holes, in PBEsol); by 0.04 eV on average and 0.14 at most with a cutoff of 600 eV and exact projectors (6 holes, in r²SCAN). At the top of a tall species the holes' distance moved one by 0.11 eV. No thicker slab of a metal was tested. No shift of a surface species from a free molecule was checked against measurements, and such a one also has the error of the face's vacuum level. The lines are for this coverage, and include the field of the species in the other cells. In three PBEsol tests outside metals, a quarter of the coverage moved a line by 0.14 to 0.37 eV, or 14 to 27% of the species' change to the vacuum level. A line also depends on its structure: bonds 0.02 Å shorter moved one molecule's Hf 4f by 0.22 eV.", "substrate": {"about": "Its own lines are of a hole in a supercell of 64 atoms of the bulk crystal, at the slab's calculated lattice. The scales' crystals have lattices of their own, so even a pure metal's line can differ a little from the one that sets its scale.", "binding_energy_eV": {"Ir 4f7/2": {"r²SCAN": 60.81, "RPBE": 60.81, "PBEsol": 60.81}}, "clean_face's_work_function_eV": {"r²SCAN": 5.56, "RPBE": 5.35, "PBEsol": 5.64}, "work_function_with_the_species_in_r²SCAN_eV": 4.53}, "lines": [{"line": "S 2p3/2", "atom": "S1", "which_is": "S in MeSH, bonded to H and C, and to Ir of the surface", "atoms_like_it_with_itself": 1, "bond_lengths_ang": {"H": [1.35], "C": [1.81], "surface Ir": [2.31]}, "height_over_the_clean_face's_outermost_heavy_atom_ang": 2.4, "binding_energy_eV": {"r²SCAN": 163.73, "RPBE": 163.73, "PBEsol": 163.67}, "shifts": [{"from": "free MeSH's S bonded to H and C", "eV": {"r²SCAN": -0.17, "RPBE": -0.37, "PBEsol": -0.19}, "initial-state_part_in_r²SCAN_eV": 3.0, "final-state_part_in_r²SCAN_eV": -3.17}], "in_r²SCAN": {"bader_charge_without_and_with_the_hole_e": [0.15, -0.06], "species'_gain_of_bader_electrons_with_the_hole": 0.67, "correction_for_the_hole's_images_already_included_eV": -0.02}}, {"line": "C 1s", "atom": "C2", "which_is": "C in MeSH, bonded to 3 H and S", "atoms_like_it_with_itself": 1, "bond_lengths_ang": {"H": [1.09, 1.09, 1.09], "S": [1.81]}, "height_over_the_clean_face's_outermost_heavy_atom_ang": 3.2, "binding_energy_eV": {"r²SCAN": 284.82, "RPBE": 284.82, "PBEsol": 284.74}, "shifts": [{"from": "free MeSH's C bonded to 3 H and S", "eV": {"r²SCAN": -1.22, "RPBE": -1.37, "PBEsol": -1.22}, "initial-state_part_in_r²SCAN_eV": 1.45, "final-state_part_in_r²SCAN_eV": -2.67}], "in_r²SCAN": {"bader_charge_without_and_with_the_hole_e": [-0.16, -1.15], "species'_gain_of_bader_electrons_with_the_hole": 0.54, "correction_for_the_hole's_images_already_included_eV": -0.07}}, {"line": "Ir 4f7/2", "atom": "Ir3", "which_is": "surface Ir bonded to 9 Ir, and to S of the species", "atoms_like_it_with_itself": 1, "bond_lengths_ang": {"Ir": "2.73 to 2.76", "species S": [2.31]}, "height_over_the_clean_face's_outermost_heavy_atom_ang": 0.1, "binding_energy_eV": {"r²SCAN": 60.7, "RPBE": 60.69, "PBEsol": 60.68}, "shifts": [{"from": "the substrate's own line", "eV": {"r²SCAN": -0.11, "RPBE": -0.12, "PBEsol": -0.12}, "initial-state_part_in_r²SCAN_eV": -0.27, "final-state_part_in_r²SCAN_eV": 0.16}], "in_r²SCAN": {"bader_charge_without_and_with_the_hole_e": [-0.01, -0.16], "correction_for_the_hole's_images_already_included_eV": 0.0}}], "agreement_of_the_functionals": {"shifts_whose_sign_they_agree_on": 3, "shifts_whose_sign_they_disagree_on": 0, "their_mean_span": "0.12 eV, or 25% of the shifts' mean size"}, "clean_face's_top_atoms'_binding_energies_in_r²SCAN_eV": ["Ir bonded to 9 Ir, 0.0 Å deep: 60.34", "Ir bonded to 12 Ir, 2.2 Å deep: 60.96"], "structure": {"about": "In Å, with z along the outward normal. The atoms with lines are numbered, and the rest of the species and the slab's nearest atoms follow.", "cell_ang": [[10.844, 0.0, 0.0], [-5.422, 9.391, 0.0], [0.0, 0.0, 21.0]], "atoms": ["S1 0.00 0.00 0.00", "C2 1.28 1.02 0.77", "Ir3 0.11 0.12 -2.30", "H 1.10 1.04 1.85", "H 2.24 0.54 0.56", "H 1.28 2.02 0.35", "H -1.03 0.83 0.30", "Ir 1.47 2.49 -2.44", "Ir 2.84 0.12 -2.43", "Ir -1.27 -2.25 -2.43", "Ir -1.26 2.49 -2.43", "Ir 1.48 -2.25 -2.43", "Ir 1.45 0.89 -4.58", "Ir 0.11 -1.43 -4.58", "Ir -2.63 0.12 -2.43", "Ir -1.24 0.90 -4.58"]}, "run_times": ["the ground state of a slab in VASP, in PBEsol and then RPBE and then r²SCAN (70 atoms): 1,793 s on 16 vCPUs (AMD EPYC).", "a core hole of a slab in VASP, in PBEsol and then RPBE and then r²SCAN, 3 runs (70 atoms): 1,687 to 3,999 s each on 16 vCPUs (AMD EPYC, Intel Xeon)."]}